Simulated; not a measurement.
{"formula": "Sr2AgZn3Sn4", "space_group": "P-4m2", "property": "optical response and colour of a metal", "method": {"name": "r²SCAN", "program": "dft", "known_error": "In our tests on 21 metals, its reflectance near 633 nm missed the measured one by 4 percentage points in the median, but by 19 to 28 in copper, TiN and AuAl₂, and in an earlier test by 38 in VN."}, "notes": ["The spectrum is that of independent particles, without local fields or spin–orbit coupling. The free electrons' damping isn't calculated, but taken as 0.1 eV. The transitions between bands are smeared by 0.1 eV, and their lifetimes, which would smooth peaks and dips, are left out.", "A reflectance is a flat surface's at normal incidence, and the colour is that of its mirror reflection in daylight. They and ε are means over polarisations. The film is free-standing and has that mean ε, and the sunlight is AM1.5G. The sphere is far smaller than the wavelength, and a value for a range is a mean over photon energy. The dip is the lowest clear local minimum from 390 to 750 nm, and its place is only rough.", "The lowest plasmon is taken as the first energy at which ε₁ rises through zero with an ε₂ under 2, or under 5 if that zero is sharp. The strongest peak of energy loss can lie far higher. Over 8 eV ε₁ often grazes zero, so the plasmon can be many eV wide, and another zero could have counted. Its energy hasn't been tested against measurement."], "structure": {"cell": {"a": 4.622, "c": 11.507}, "sites": [["Sr", "2g", 0, 0.5, 0.2436], ["Ag", "1a", 0, 0, 0], ["Zn", "1b", 0.5, 0.5, 0], ["Zn", "2g", 0, 0.5, 0.6388], ["Sn", "1c", 0.5, 0.5, 0.5], ["Sn", "1d", 0, 0, 0.5], ["Sn", "2g", 0, 0.5, 0.8658]], "relaxed_in": "r²SCAN", "starting_structure": "a calculated one from the Alexandria database"}, "values": {"unscreened_plasma_energy_of_free_electrons_eV": 4.27, "least_unscreened_plasma_energy_over_polarisations_eV": 2.46, "polarisation_of_plasmon_and_onset": "across c", "lowest_plasmon_eV": 12.23, "interband_onset_eV": null, "reflectance_percent": {"450 nm": 56, "550 nm": 51, "633 nm": 51, "650 nm": 50}, "permittivity_at_633_nm": {"ε1": 3.6, "ε2": 21}, "dip_in_reflectance": {"wavelength_nm": 580, "reflectance_percent": 49}, "interband_ε2": {"0.5 eV": 59, "0.75 eV": 26, "1 eV": 17, "1.25 eV": 14, "1.5 eV": 17, "2 eV": 20, "3 eV": 19, "5 eV": 5.2}, "colour_CIELAB": {"L*": 77, "a*": -1, "b*": -4, "C*": 5}, "sunlight_absorbed_by_an_opaque_piece_percent": 42, "daylight_through_a_10_nm_film_percent": 21, "width_of_hyperbolic_range_eV": 0.03, "absorption_of_a_small_sphere_in_water_um2_per_um3": {"400 to 700 nm": 13, "700 to 1350 nm": 6.0}, "mean_interband_ε2_from_800_to_2500_nm": 23}, "ground_state": {"method": "r²SCAN", "program": "dft", "energy_above_hull_meV_per_atom": 2, "magnetic_order": "none"}, "notes_on_the_results": {"notes": ["The free electrons' plasma energy is 4.27 eV (4.9 across c and 2.5 along c). The plasmon is given for light polarised across c, where the crystal conducts best. That polarisation's ε₁ first rises through zero at 1.77 eV, but with an ε₂ of 13 that is too damped to count as a plasmon. The lowest zero that is sharp, or has little loss, is the plasmon at 12.23 eV.", "Up to 8 eV, the mean ε₂ of the transitions between bands has a local peak of 22 at 2.4 eV. For light polarised across c, the ε₂ of the transitions between bands is already over 1 at 0.3 eV, the lowest energy that is looked at, so no onset is given. A clear window, in which it stays under 1 just above the plasmon, is looked for only where the plasmon lies under 5 eV.", "At 633 nm, by axis, ε is 2.0 + 15i across c and 6.8 + 33i along c. Depending on the polarisation, it reflects 46% across c and 59% along c, a contrast of 12 points by the unrounded values.", "The absorption of a small sphere of it in water has no strong, clear peak between 0.5 and 5 eV, but rises to 98 μm² per μm³ by 5 eV. The sphere's plasmon needs ε₁ near −3.5 and a small ε₂.", "From 0.76 eV to 1.77 eV, ε₁ is negative for one polarisation and positive for another, and that is the widest of several such stretches. But to count as hyperbolic it has to be larger in size than ε₂ in both, and no such range is 0.05 eV wide. Within that stretch it comes nearest at 0.96 eV, where ε is −26 + 25i across c and 9.5 + 8.7i along c."]}, "run_times": {"this_property": ["r²SCAN single point with independent-particle optics (10 atoms, 256 k-points, 79 empty bands, k·p interpolation between the k-points): 35 min on 4 vCPUs (AMD EPYC)."]}}